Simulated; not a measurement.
{"formula": "RbAgSrI4", "space_group": "P2_1/m", "property": "orbital make-up of the electronic states", "method": {"name": "r²SCAN+rVV10, with Löwdin's projections of the states", "program": "our DFT code", "known_error": "In our tests on 61 crystals, our DFT code and VASP agreed within 0.05 eV on a centre and 1 point on a share nine times in ten, but another choice of orbitals often changes a share by 10 to 60% of itself, and typically moves a centre by 0.1 eV, or by 0.3 for an early metal's d and 0.7 for a metal's p."}, "notes": ["Our DFT code projects the states on free atoms' orbitals, made orthogonal by Löwdin's method, and our own script averages over energy, so counts and shares are approximate.", "A shell's centre is the mean energy of the middle 80% of its filled states, over all its element's atoms, and its marks are the means around their 10% and 90% points. Its count includes its share of the bonds, so a formally empty shell has one too.", "Energies are from the valence-band top, and states are counted down to −12 eV, or −17 for Rb 4p and I 5p. A shell may have gaps between its marks, so its centre is a mean and needn't be a level. Weight in a distant band can pull a mark far out, and the centre too.", "The shares of the highest filled and the lowest empty state are means over any states that are degenerate with them. Those within 0.3 eV can differ, since a flatter band nearby can outweigh that state.", "The empty d shell of Sr is projected on for the shares, and not for the counts.", "The d shell of Sr is wide enough to take in part of the neighbours' states, so its weight in the filled states can be too high.", "These states are calculated without spin–orbit coupling, which would split I 5p and Rb 4p.", "The remaining notes are on the crystal's structure and ground state.", "r²SCAN+rVV10 puts Cu's and Ag's filled d levels too high, so such a compound's gap is typically 1 to 2 eV too narrow, and can close.", "With spin–orbit coupling a gap in r²SCAN+rVV10 is usually too narrow, so it needn't be nearer the real one than the gap without."], "caution": "Some of these results are doubtful; see the notes after them.", "structure": {"cell": {"a": 7.519, "b": 8.073, "c": 9.826, "beta": 109.21}, "sites": [["Rb", "2e", 0.1993, 0.25, 0.0448], ["Ag", "2e", 0.7637, 0.25, 0.6792], ["Sr", "2e", 0.2342, 0.25, 0.5605], ["I", "2e", 0.5386, 0.25, 0.3907], ["I", "2e", 0.5771, 0.25, 0.8797], ["I", "4f", 0.0279, 0.5131, 0.7218]], "relaxed_in": "r²SCAN+rVV10", "starting_structure": "a calculated one from the Alexandria database"}, "values": {"filled_shells": {"Rb 4p": {"electrons_per_atom": 6.0, "centre_eV": -10.49, "lower_mark_eV": -10.5, "upper_mark_eV": -10.4}, "Ag 4d": {"electrons_per_atom": 9.9, "centre_eV": -2.83, "lower_mark_eV": -3.5, "upper_mark_eV": -0.8}, "I 5p": {"electrons_per_atom": 5.6, "centre_eV": -1.68, "lower_mark_eV": -3.3, "upper_mark_eV": -0.5}}, "shares_within_0.3_eV_of_the_valence_band_top_percent": {"I 5p": 80, "Ag 4d": 17, "Sr 4d": 1, "the rest": 2}, "shares_within_0.3_eV_of_the_conduction_band_bottom_percent": {"I 5p": 11, "Sr 4d": 9, "the rest": 80}, "shares_of_the_highest_filled_state_percent": {"I 5p": 80, "Ag 4d": 18, "the rest": 1}, "shares_of_the_lowest_empty_state_percent": {"I 5p": 7, "Sr 4d": 5, "the rest": 87}}, "ground_state": {"method": "r²SCAN+rVV10", "program": "our DFT code", "energy_above_hull_meV_per_atom": 33, "magnetic_order": "none"}, "notes_on_the_results": {"notes": ["The highest energy at which Rb 4p holds most of the states is −10.38 eV, and the next band begins 6.70 eV above that.", "The rest of the states lies in shells that aren't named, such as most elements' outer s, or in no orbital, as between the atoms. At the conduction-band bottom it is so large that the named shells are a poor description. Most metals' empty p shells aren't projected on, so their neighbours' counts and shares take in part of that weight."]}, "run_times": {"this_property": ["Our DFT code, r²SCAN+rVV10 single point with density of states, 2 runs (14 atoms, 36 k-points, 336-point k-mesh for the density of states): 57 to 79 s each on 16 vCPUs (Intel Xeon).", "Of these, the runs added for the analysis of the shells (methods run: r²SCAN+rVV10) used 21 vCPU-minutes.", "Of these, the runs added for the analysis of the band edges (methods run: r²SCAN+rVV10) used 15 vCPU-minutes.", "A calculation may also rest on runs that weren't added for it."]}}